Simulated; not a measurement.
{"formula": "La2PdAu3Al4", "space_group": "P-4m2", "property": "optical response and colour of a metal", "method": {"name": "r²SCAN", "program": "dft", "known_error": "In our tests on 21 metals, its reflectance near 633 nm missed the measured one by 4 percentage points in the median, but by 19 to 28 in copper, TiN and AuAl₂, and in an earlier test by 38 in VN."}, "notes": ["The spectrum is that of independent particles, without local fields or spin–orbit coupling. The free electrons' damping isn't calculated, but taken as 0.1 eV. The transitions between bands are smeared by 0.1 eV, and their lifetimes, which would smooth peaks and dips, are left out.", "A reflectance is a flat surface's at normal incidence, and the colour is that of its mirror reflection in daylight. They and ε are means over polarisations. The film is free-standing and has that mean ε, and the sunlight is AM1.5G. The sphere is far smaller than the wavelength, and a value for a range is a mean over photon energy. The dip is the lowest clear local minimum from 390 to 750 nm, and its place is only rough.", "r²SCAN puts the filled d bands of Au too high, so any transitions from them begin too low, in a true metal by some tenths of an eV. r²SCAN misplaces the f levels of La, so the transitions from or to them are unreliable.", "The lowest plasmon is taken as the first energy at which ε₁ rises through zero with an ε₂ under 2, or under 5 if that zero is sharp. The strongest peak of energy loss can lie far higher. Over 8 eV ε₁ often grazes zero, so the plasmon can be many eV wide, and another zero could have counted. Its energy hasn't been tested against measurement."], "values": {"unscreened_plasma_energy_of_free_electrons_eV": 4.21, "least_unscreened_plasma_energy_over_polarisations_eV": 2.45, "polarisation_of_plasmon_and_onset": "across c", "lowest_plasmon_eV": 12.35, "interband_onset_eV": null, "reflectance_percent": {"450 nm": 51, "550 nm": 50, "633 nm": 55, "650 nm": 57}, "permittivity_at_633_nm": {"ε1": -4.5, "ε2": 12}, "dip_in_reflectance": {"wavelength_nm": 560, "reflectance_percent": 49}, "interband_ε2": {"0.5 eV": 78, "0.75 eV": 42, "1 eV": 35, "1.25 eV": 26, "1.5 eV": 17, "2 eV": 12, "3 eV": 6.4, "5 eV": 8.2}, "plasmonic_quality_−ε1/ε2_at_633_nm": 0.36, "colour_CIELAB": {"L*": 77, "a*": 0, "b*": 0, "C*": 0}, "sunlight_absorbed_by_an_opaque_piece_percent": 38, "daylight_through_a_10_nm_film_percent": 32, "width_of_hyperbolic_range_eV": 0.0, "absorption_of_a_small_sphere_in_water_um2_per_um3": {"400 to 700 nm": 26, "700 to 1350 nm": 5.9}, "mean_interband_ε2_from_800_to_2500_nm": 36}, "structure": {"cell": {"a": 4.434, "c": 10.432}, "sites": [["La", "2g", 0, 0.5, 0.249], ["Pd", "1a", 0, 0, 0], ["Au", "1b", 0.5, 0.5, 0], ["Au", "2g", 0, 0.5, 0.6319], ["Al", "1c", 0.5, 0.5, 0.5], ["Al", "1d", 0, 0, 0.5], ["Al", "2g", 0, 0.5, 0.8773]], "relaxed_in": "r²SCAN", "starting_structure": "a calculated one from the Alexandria database"}, "ground_state": {"method": "r²SCAN", "program": "dft", "energy_above_hull_meV_per_atom": 0, "magnetic_order": "none"}, "notes_on_the_results": {"notes": ["The free electrons' plasma energy is 4.21 eV (4.9 across c and 2.4 along c). The plasmon is given for light polarised across c, where the crystal conducts best. That polarisation's ε₁ first rises through zero at 3.24 eV, but with an ε₂ of 5.6 that is too damped to count as a plasmon. The lowest zero that is sharp, or has little loss, is the plasmon at 12.35 eV.", "Up to 8 eV, the mean ε₂ of the transitions between bands has a local peak of 9.2 at 3.8 eV. For light polarised across c, the ε₂ of the transitions between bands is already over 1 at 0.3 eV, the lowest energy that is looked at, so no onset is given. A clear window, in which it stays under 1 just above the plasmon, is looked for only where the plasmon lies under 5 eV.", "At 633 nm, depending on the polarisation, it reflects 54% across c and 58% along c, a contrast of 4 points.", "Between 0.5 and 5 eV, a small sphere of it in water absorbs with its most prominent peak at 3.04 eV, where its cross-section for each volume is 45 μm² per μm³ and ε is −2.2 + 6.1i for the polarisation that absorbs most. By 5 eV that cross-section has risen further, to 61. The sphere's plasmon needs ε₁ near −3.5 and a small ε₂.", "From 4.56 eV to 4.91 eV, ε₁ is negative for one polarisation and positive for another, and that is the widest of several such stretches. But to count as hyperbolic it has to be larger in size than ε₂ in both, and no such range is 0.05 eV wide. Within that stretch it comes nearest at 4.66 eV, where ε is −0.60 + 9.3i across c and 0.54 + 8.8i along c."]}, "run_times": {"this_property": ["r²SCAN single point with independent-particle optics (10 atoms, 294 k-points, 147-point k-mesh for the optics, 146 bands, k·p interpolation between the k-points): 78 s on 4 vCPUs (AMD EPYC)."]}}